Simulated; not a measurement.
{"material": "amorphous Mg₀.₇Hf₀.₃O₁.₃ on monolayer MoS₂", "family": "amorphous insulators on monolayer channels", "design": {"channel": "MoS2", "host": "Mg", "guest": "Hf", "share": 0.3, "nitrogen": 0}, "what": "one periodic stack of amorphous Mg₀.₇Hf₀.₃O₁.₃ and monolayer MoS₂, with two interfaces", "formula": "Hf17Mg39Mo12H8O77S24", "method": "A stack is periodic, with one perfect trigonal prismatic sheet of 12 formula units between the two faces of a film of the insulator. The film was melted and quenched alone by the learned potential PET-MAD, with every mass set to 25 u, and four hydrogens on each face, which extra anions balance (two H₂O in an oxide). Restraints kept it within 21 Å, the anions apart, and each hydrogen on an anion near its face. That potential, with D3's dispersion, laid the sheet on the film and set the stack's height. Then r²SCAN+rVV10 relaxed its atoms for up to about eight steps at Γ, and r²SCAN at one other k-point lined up the sheet and the film's middle by the potentials at their atoms. The insulator's edges are medians over 6 cells of the glass alone, which PET-MAD quenched and r²SCAN relaxed. They are from PBE0 with 1/ε∞ of exact exchange, in one snapshot of PET-MAD's zero-point and 300 K vibrations. The sheet is cut from the 2H crystal, as r²SCAN+rVV10 relaxes that. Its edges are the free sheet's in HSE06, each moved as spin–orbit coupling moves r²SCAN's. The code is our DFT code, but for the crystal, the spin–orbit shifts and the glass's ε∞, which are VASP's.", "check_against_measurements": {"summary": "This method failed its check, against 20 barriers for holes by photoemission on MoS₂ and WS₂ of one or more layers. A change of insulator was 1.31 eV off (root mean square), where 0.5 was allowed and predicting no change gives 1.28. The values were 1.0 eV off, and the worst, one each of TiO₂ and ZnO, 2.5 eV. Three changes of channel on silica were 0.95 eV off, against 0.57. Six conduction edges by internal photoemission were from 0.4 eV too low to 1.4 eV too high. These figures are from before hydrogen was tethered to the anions in the melt. The channel's gap, which the barrier for electrons subtracts, is unchecked, as are the density, the permittivity and the bonds.", "properties": {}}, "caveats": ["The barriers rest on the dipoles of the film's faces, which the potential and the assumed amount of hydrogen set, and the standard errors leave that out. The potential feels no long-range field, and nothing keeps a film unpolarised. So a stack's barriers are for the film's middle, between faces whose own can differ by 2 eV. An insulator that is grown on a sheet may meet it quite differently, and its screening of the sheet's gap isn't included.", "A stack has a gap if r²SCAN gives it over 0.3 eV at its one k-point. The others are averaged in, and the mean is unsound if they are the majority.", "By our own rule, a cell is partly crystallised if its cations' strongest Bragg peak is over half a perfect crystal's. Glassy ones have 0.15 to 0.4 of it, and some lie between.", "The hybrid's gaps of these glasses can miss those of real films by about 2 eV either way. Silica's is 9.9 eV against a measured 8.9 (Afanas'ev and Stesmans, 2000).", "The quick quench leaves defects in some films, such as molecules of water, or silicon with under four anions."], "this_stack": {"electron_barrier_ev": 3.15, "hole_barrier_ev": 0.759, "r2scan_gap_at_one_k_point_ev": 1.295}, "mean_of_all_stacks": {"electron_barrier_ev": 3.022, "hole_barrier_ev": 0.886, "percent_with_a_gap": 100.0}, "partly_crystallised": false, "strongest_bragg_peak_of_the_cations": 0.289, "closest_pair_across_without_hydrogen": {"atoms": "S–Mg", "angstrom": 2.75}, "hydrogens_on_no_anion": 0, "oxygens_with_two_or_more_hydrogens": 0, "quench_ps": 15.3, "structure_from_learned_potential": {"lattice_angstrom": [[11.0, 0.0, 0.0], [-5.5, 9.526, 0.0], [0.0, 0.0, 24.328]], "sites_fractional": [["Mo", 0.1599, 0.6535, 0.062], ["S", 0.8281, 0.3217, 0.9947], ["S", 0.8274, 0.3219, 0.1228], ["Mo", 0.3277, 0.9894, 0.0613], ["S", 0.9982, 0.6566, 0.997], ["S", 0.9913, 0.6538, 0.1246], ["Mo", 0.1619, 0.1568, 0.0591], ["S", 0.8296, 0.8234, 0.9952], ["S", 0.8249, 0.8206, 0.1228], ["Mo", 0.3278, 0.4882, 0.0585], ["S", 0.9955, 0.1567, 0.9951], ["S", 0.9965, 0.1581, 0.1225], ["Mo", 0.4964, 0.821, 0.0608], ["S", 0.1607, 0.491, 0.996], ["S", 0.1616, 0.4865, 0.1239], ["Mo", 0.4925, 0.3207, 0.0571], ["S", 0.1614, 0.9884, 0.9967], ["S", 0.1598, 0.9908, 0.1246], ["Mo", 0.6598, 0.6558, 0.0575], ["S", 0.3263, 0.3218, 0.9939], ["S", 0.3294, 0.3231, 0.1222], ["Mo", 0.8286, 0.9898, 0.059], ["S", 0.4935, 0.6565, 0.9946], ["S", 0.4943, 0.6519, 0.1226], ["Mo", 0.6615, 0.156, 0.0587], ["S", 0.3277, 0.8196, 0.0001], ["S", 0.3292, 0.8226, 0.1254], ["Mo", 0.828, 0.4881, 0.0586], ["S", 0.4918, 0.1508, 0.9949], ["S", 0.4968, 0.1594, 0.123], ["Mo", 0.9943, 0.8218, 0.0604], ["S", 0.6618, 0.4891, 0.9936], ["S", 0.6578, 0.4888, 0.1194], ["Mo", 0.9945, 0.3227, 0.059], ["S", 0.6605, 0.9877, 0.9954], ["S", 0.6628, 0.9917, 0.1231], ["Mg", 0.7705, 0.631, 0.8437], ["O", 0.8807, 0.2957, 0.3174], ["Mg", 0.279, 0.1114, 0.7524], ["Hf", 0.6056, 0.7391, 0.7834], ["O", 0.2815, 0.3991, 0.8201], ["O", 0.2685, 0.4978, 0.5165], ["O", 0.7011, 0.7193, 0.6123], ["O", 0.8949, 0.9554, 0.5205], ["O", 0.2078, 0.2005, 0.5085], ["Hf", 0.3955, 0.6409, 0.4531], ["Mg", 0.2324, 0.5407, 0.8038], ["O", 0.5798, 0.6088, 0.8473], ["O", 0.9474, 0.871, 0.4025], ["O", 0.9783, 0.2508, 0.8413], ["O", 0.2468, 0.0731, 0.4162], ["O", 0.0642, 0.5458, 0.8347], ["O", 0.6738, 0.9467, 0.5853], ["Hf", 0.4838, 0.1984, 0.4141], ["O", 0.1082, 0.6111, 0.5446], ["O", 0.4562, 0.2559, 0.8556], ["O", 0.2498, 0.6971, 0.4277], ["O", 0.4237, 0.0375, 0.7898], ["O", 0.9454, 0.7329, 0.8801], ["O", 0.7002, 0.2748, 0.4172], ["Hf", 0.3842, 0.1888, 0.5448], ["O", 0.5321, 0.5678, 0.2854], ["O", 0.7047, 0.8746, 0.7127], ["Mg", 0.6971, 0.768, 0.2727], ["Hf", 0.0647, 0.7568, 0.6939], ["O", 0.7522, 0.6326, 0.5145], ["O", 0.2269, 0.2384, 0.702], ["Mg", 0.43, 0.0674, 0.8761], ["O", 0.1008, 0.0576, 0.7947], ["Mg", 0.7058, 0.7845, 0.5354], ["O", 0.9356, 0.1297, 0.7293], ["Mg", 0.7803, 0.1159, 0.8305], ["O", 0.5244, 0.1384, 0.5836], ["O", 0.5254, 0.8828, 0.4467], ["O", 0.7228, 0.9696, 0.339], ["Mg", 0.7664, 0.1158, 0.2809], ["Mg", 0.69, 0.2882, 0.6187], ["Mg", 0.2433, 0.5654, 0.6888], ["Mg", 0.8631, 0.5988, 0.2751], ["Hf", 0.5959, 0.8059, 0.6459], ["Hf", 0.7838, 0.5941, 0.596], ["O", 0.5258, 0.9551, 0.6805], ["O", 0.7148, 0.4374, 0.236], ["O", 0.5159, 0.3192, 0.4814], ["Mg", 0.0262, 0.8166, 0.3381], ["O", 0.2308, 0.732, 0.6689], ["Mg", 0.8712, 0.2286, 0.4521], ["Mg", 0.901, 0.7182, 0.4573], ["Mg", 0.1403, 0.8083, 0.5585], ["Hf", 0.4631, 0.4136, 0.8122], ["Mg", 0.0654, 0.2735, 0.6758], ["O", 0.7967, 0.7322, 0.7729], ["O", 0.0465, 0.1533, 0.6103], ["O", 0.1862, 0.9732, 0.2949], ["Mg", 0.725, 0.5452, 0.7297], ["Mg", 0.0673, 0.3194, 0.3365], ["O", 0.3627, 0.7874, 0.3088], ["Mg", 0.1516, 0.0692, 0.6473], ["O", 0.233, 0.011, 0.5837], ["O", 0.7077, 0.4542, 0.805], ["Mg", 0.1535, 0.3303, 0.463], ["O", 0.0267, 0.4027, 0.4124], ["O", 0.4983, 0.7318, 0.5273], ["Hf", 0.3642, 0.8783, 0.7395], ["Mg", 0.3628, 0.9655, 0.2929], ["O", 0.021, 0.631, 0.3305], ["O", 0.5581, 0.7941, 0.2334], ["Mg", 0.9782, 0.4229, 0.5796], ["Mg", 0.2324, 0.1377, 0.3426], ["O", 0.0958, 0.8457, 0.4841], ["Hf", 0.9189, 0.9492, 0.7575], ["O", 0.3788, 0.3176, 0.5995], ["O", 0.7625, 0.2353, 0.7581], ["O", 0.8358, 0.2268, 0.6297], ["O", 0.5642, 0.0689, 0.2604], ["Mg", 0.9407, 0.4324, 0.7624], ["O", 0.7408, 0.4952, 0.3389], ["Hf", 0.5381, 0.97, 0.5214], ["O", 0.4714, 0.2843, 0.7477], ["Hf", 0.5268, 0.8824, 0.3653], ["Mg", 0.1083, 0.7469, 0.8442], ["O", 0.1632, 0.7804, 0.7689], ["Mg", 0.1973, 0.6293, 0.3461], ["O", 0.0606, 0.1365, 0.3194], ["Hf", 0.2933, 0.6357, 0.5754], ["O", 0.1515, 0.448, 0.621], ["O", 0.9172, 0.5693, 0.7174], ["Mg", 0.3822, 0.9785, 0.6282], ["O", 0.4098, 0.6376, 0.6425], ["O", 0.2394, 0.4897, 0.3125], ["Mg", 0.4073, 0.4858, 0.3509], ["Mg", 0.2731, 0.9022, 0.4378], ["O", 0.8868, 0.7902, 0.2796], ["O", 0.0036, 0.9039, 0.693], ["Mg", 0.0164, 0.9943, 0.2599], ["O", 0.7995, 0.4283, 0.5619], ["Mg", 0.2061, 0.3239, 0.5725], ["O", 0.4998, 0.6902, 0.3798], ["O", 0.3208, 0.4484, 0.421], ["O", 0.8524, 0.0188, 0.2367], ["O", 0.6346, 0.1458, 0.8618], ["O", 0.4365, 0.0116, 0.3715], ["Hf", 0.8612, 0.4307, 0.3699], ["Hf", 0.0701, 0.0219, 0.4693], ["Hf", 0.8759, 0.1116, 0.5655], ["O", 0.4011, 0.7187, 0.7707], ["O", 0.7348, 0.1141, 0.5059], ["O", 0.9954, 0.142, 0.4305], ["Mg", 0.4391, 0.3727, 0.6794], ["O", 0.5328, 0.5474, 0.7384], ["Mg", 0.904, 0.0098, 0.3701], ["Mg", 0.3965, 0.6371, 0.2683], ["O", 0.8959, 0.5443, 0.4437], ["Mg", 0.0728, 0.5599, 0.4669], ["O", 0.2782, 0.9844, 0.6932], ["Mg", 0.7526, 0.0999, 0.7009], ["O", 0.2733, 0.8793, 0.8852], ["O", 0.3532, 0.8445, 0.567], ["O", 0.4247, 0.0496, 0.4826], ["Mg", 0.112, 0.2486, 0.7817], ["O", 0.7482, 0.9283, 0.8153], ["O", 0.1136, 0.4277, 0.7393], ["Mg", 0.5783, 0.4189, 0.2925], ["Hf", 0.6043, 0.2421, 0.7978], ["O", 0.9827, 0.7162, 0.6131], ["O", 0.6629, 0.4472, 0.6538], ["O", 0.996, 0.2952, 0.5233], ["Mg", 0.7224, 0.4312, 0.4877], ["O", 0.4333, 0.291, 0.3475], ["H", 0.5777, 0.1373, 0.2327], ["H", 0.5584, 0.8806, 0.2277], ["H", 0.6999, 0.4346, 0.1971], ["H", 0.8257, 0.0052, 0.1986], ["H", 0.0238, 0.4751, 0.863], ["H", 0.2665, 0.8455, 0.9221], ["H", 0.0188, 0.2541, 0.8766], ["H", 0.9648, 0.8154, 0.9004]]}, "structure_after_r2scan": {"lattice_angstrom": [[11.0, 0.0, 0.0], [-5.5, 9.526, 0.0], [0.0, 0.0, 24.328]], "sites_fractional": [["Mo", 0.1313, 0.5654, 0.0519], ["S", 0.8001, 0.2332, 0.9857], ["S", 0.799, 0.2336, 0.1148], ["Mo", 0.2983, 0.8993, 0.052], ["S", 0.9667, 0.5676, 0.9865], ["S", 0.9635, 0.5654, 0.1152], ["Mo", 0.133, 0.0666, 0.0506], ["S", 0.7986, 0.7328, 0.9865], ["S", 0.7978, 0.7331, 0.1149], ["Mo", 0.299, 0.4002, 0.0509], ["S", 0.9663, 0.0666, 0.9859], ["S", 0.9668, 0.0663, 0.114], ["Mo", 0.4669, 0.7334, 0.0519], ["S", 0.1323, 0.4005, 0.9868], ["S", 0.1317, 0.3984, 0.1155], ["Mo", 0.4645, 0.2335, 0.0497], ["S", 0.1328, 0.8993, 0.9875], ["S", 0.1313, 0.8999, 0.1157], ["Mo", 0.6315, 0.5667, 0.0503], ["S", 0.2979, 0.234, 0.9858], ["S", 0.2995, 0.2333, 0.1148], ["Mo", 0.799, 0.9, 0.0502], ["S", 0.4648, 0.5672, 0.9865], ["S", 0.4661, 0.5661, 0.1156], ["Mo", 0.6337, 0.0675, 0.0501], ["S", 0.299, 0.7311, 0.9891], ["S", 0.2992, 0.7324, 0.1163], ["Mo", 0.799, 0.3994, 0.0499], ["S", 0.4643, 0.0655, 0.9872], ["S", 0.467, 0.0685, 0.1146], ["Mo", 0.9651, 0.7332, 0.051], ["S", 0.6322, 0.4003, 0.9852], ["S", 0.6308, 0.3983, 0.1125], ["Mo", 0.9656, 0.2331, 0.0507], ["S", 0.6317, 0.8991, 0.9861], ["S", 0.6346, 0.9026, 0.1146], ["Mg", 0.7841, 0.659, 0.8458], ["O", 0.884, 0.3191, 0.3193], ["Mg", 0.2858, 0.1332, 0.7551], ["Hf", 0.6141, 0.7622, 0.7865], ["O", 0.2914, 0.4198, 0.8246], ["O", 0.2748, 0.5223, 0.5169], ["O", 0.7091, 0.744, 0.616], ["O", 0.9019, 0.9792, 0.5232], ["O", 0.2148, 0.2236, 0.5106], ["Hf", 0.4036, 0.6632, 0.4541], ["Mg", 0.2457, 0.5625, 0.8054], ["O", 0.5913, 0.6338, 0.852], ["O", 0.9503, 0.8941, 0.405], ["O", 0.9898, 0.2736, 0.8453], ["O", 0.2504, 0.0944, 0.4177], ["O", 0.0761, 0.5636, 0.8381], ["O", 0.6816, 0.9699, 0.5873], ["Hf", 0.4879, 0.2207, 0.4165], ["O", 0.1173, 0.6358, 0.5467], ["O", 0.4642, 0.2742, 0.8607], ["O", 0.2582, 0.7213, 0.429], ["O", 0.437, 0.0614, 0.7919], ["O", 0.9654, 0.771, 0.8797], ["O", 0.7041, 0.2974, 0.4188], ["Hf", 0.3906, 0.2118, 0.5475], ["O", 0.5274, 0.5797, 0.2868], ["O", 0.7113, 0.8945, 0.7164], ["Mg", 0.6889, 0.7764, 0.2873], ["Hf", 0.0724, 0.7796, 0.6969], ["O", 0.7581, 0.6559, 0.5177], ["O", 0.2343, 0.26, 0.706], ["Mg", 0.4381, 0.0808, 0.8755], ["O", 0.1073, 0.078, 0.7989], ["Mg", 0.7128, 0.8082, 0.5388], ["O", 0.9425, 0.1526, 0.7325], ["Mg", 0.7922, 0.1395, 0.8332], ["O", 0.5319, 0.1614, 0.5851], ["O", 0.5341, 0.9056, 0.4483], ["O", 0.7262, 0.9873, 0.3388], ["Mg", 0.7724, 0.1406, 0.2824], ["Mg", 0.6972, 0.3106, 0.6204], ["Mg", 0.2517, 0.5886, 0.6902], ["Mg", 0.8666, 0.6261, 0.2781], ["Hf", 0.6036, 0.8317, 0.6488], ["Hf", 0.7895, 0.6173, 0.5992], ["O", 0.5354, 0.9794, 0.6832], ["O", 0.7212, 0.48, 0.233], ["O", 0.5211, 0.3415, 0.4837], ["Mg", 0.0315, 0.8433, 0.3408], ["O", 0.2385, 0.7553, 0.6723], ["Mg", 0.8787, 0.2543, 0.4554], ["Mg", 0.9059, 0.7422, 0.4606], ["Mg", 0.1463, 0.8309, 0.5613], ["Hf", 0.4748, 0.4366, 0.8172], ["Mg", 0.0737, 0.296, 0.6781], ["O", 0.8058, 0.7552, 0.7754], ["O", 0.0538, 0.1761, 0.6129], ["O", 0.1888, 0.9966, 0.2956], ["Mg", 0.7332, 0.5677, 0.733], ["Mg", 0.0702, 0.3431, 0.3392], ["O", 0.367, 0.8099, 0.3101], ["Mg", 0.1591, 0.0919, 0.6495], ["O", 0.2402, 0.0332, 0.5861], ["O", 0.7136, 0.4777, 0.8101], ["Mg", 0.1605, 0.3542, 0.4651], ["O", 0.0319, 0.4281, 0.4139], ["O", 0.5049, 0.7536, 0.5288], ["Hf", 0.3725, 0.9007, 0.7416], ["Mg", 0.3663, 0.9886, 0.2958], ["O", 0.025, 0.6572, 0.3323], ["O", 0.5701, 0.8127, 0.2365], ["Mg", 0.9863, 0.4481, 0.5818], ["Mg", 0.2356, 0.1595, 0.3444], ["O", 0.1015, 0.8687, 0.4865], ["Hf", 0.9265, 0.9719, 0.7598], ["O", 0.385, 0.3392, 0.6027], ["O", 0.7741, 0.2611, 0.7625], ["O", 0.8438, 0.2508, 0.6328], ["O", 0.5684, 0.0893, 0.2612], ["Mg", 0.9531, 0.4554, 0.764], ["O", 0.7429, 0.5148, 0.3389], ["Hf", 0.5457, 0.9944, 0.5233], ["O", 0.4801, 0.307, 0.7527], ["Hf", 0.5312, 0.906, 0.3673], ["Mg", 0.1212, 0.7619, 0.8469], ["O", 0.1726, 0.8049, 0.7721], ["Mg", 0.2004, 0.6522, 0.348], ["O", 0.0632, 0.1602, 0.3223], ["Hf", 0.303, 0.6598, 0.5768], ["O", 0.1606, 0.4716, 0.6229], ["O", 0.9258, 0.5922, 0.7217], ["Mg", 0.3908, 0.0027, 0.6305], ["O", 0.4193, 0.6628, 0.6446], ["O", 0.241, 0.5119, 0.3139], ["Mg", 0.4069, 0.5012, 0.3521], ["Mg", 0.2774, 0.9248, 0.4402], ["O", 0.8858, 0.8168, 0.2838], ["O", 0.0132, 0.9283, 0.696], ["Mg", 0.0124, 0.0196, 0.2633], ["O", 0.8066, 0.4524, 0.5643], ["Mg", 0.2119, 0.3463, 0.5744], ["O", 0.5054, 0.7126, 0.3787], ["O", 0.3269, 0.4703, 0.4225], ["O", 0.8694, 0.0663, 0.2335], ["O", 0.6453, 0.1672, 0.8658], ["O", 0.4421, 0.0346, 0.3733], ["Hf", 0.8639, 0.4533, 0.3723], ["Hf", 0.0758, 0.0459, 0.4719], ["Hf", 0.8828, 0.1353, 0.5682], ["O", 0.4111, 0.7419, 0.7738], ["O", 0.7416, 0.1401, 0.5087], ["O", 0.0009, 0.1662, 0.433], ["Mg", 0.4467, 0.3955, 0.683], ["O", 0.5405, 0.5689, 0.7434], ["Mg", 0.9073, 0.0337, 0.3733], ["Mg", 0.4002, 0.6597, 0.2716], ["O", 0.9009, 0.5683, 0.4456], ["Mg", 0.08, 0.5857, 0.4689], ["O", 0.2868, 0.0072, 0.6959], ["Mg", 0.7607, 0.1261, 0.7036], ["O", 0.2969, 0.8839, 0.8851], ["O", 0.3634, 0.8684, 0.57], ["O", 0.4308, 0.072, 0.4841], ["Mg", 0.1232, 0.2707, 0.7839], ["O", 0.7578, 0.9504, 0.8194], ["O", 0.1252, 0.4503, 0.7417], ["Mg", 0.5807, 0.4371, 0.2929], ["Hf", 0.6148, 0.2661, 0.8018], ["O", 0.9886, 0.7369, 0.6167], ["O", 0.67, 0.4698, 0.6571], ["O", 0.0039, 0.3188, 0.5259], ["Mg", 0.7275, 0.4554, 0.4908], ["O", 0.4367, 0.3107, 0.3486], ["H", 0.579, 0.1479, 0.23], ["H", 0.5678, 0.8989, 0.233], ["H", 0.7023, 0.4809, 0.1946], ["H", 0.8046, 0.003, 0.2064], ["H", 0.0357, 0.4846, 0.8632], ["H", 0.3246, 0.8336, 0.9096], ["H", 0.0359, 0.2724, 0.8788], ["H", 0.9893, 0.8683, 0.881]]}, "definitions": "The barrier for holes is the channel's valence edge less the insulator's, and that for electrons is the insulator's conduction edge less the channel's. By our own rule, the glass's valence edge passes over one filled level for every 20 anions, which in oxides usually puts it 0.2 to 0.7 eV under the highest, and with nitrogen can put it further. Its conduction edge passes over up to as many empty levels that are spread over fewer than ten atoms.", "run_times": ["r²SCAN and HSE06 on the channel in our DFT code, 2 runs (3 to 12 atoms): 8 to 30 s each on 16 vCPUs (AMD EPYC, Intel Xeon).", "melt, quench and vibrations of the glass with PET-MAD, 6 runs (115 atoms): 2,476 to 5,601 s each on 4 vCPUs (AMD EPYC).", "r²SCAN relaxation of the glass in our DFT code, 6 runs (115 atoms): 113 to 581 s each on 16 vCPUs (AMD EPYC, Intel Xeon).", "levels of the glass in our DFT code, once with HSE06 and twice with dielectric-dependent PBE0, 6 runs (115 atoms): 352 to 670 s each on 16 vCPUs (AMD EPYC, Intel Xeon).", "melt and quench of the film with PET-MAD, 16 runs (141 atoms): 2,370 to 2,700 s each on 4 vCPUs (AMD EPYC).", "relaxation of the sheet on the film with PET-MAD and D3, 16 runs (177 atoms): 572 to 743 s each on 4 vCPUs (AMD EPYC).", "r²SCAN+rVV10 relaxation of the stack in our DFT code, 16 runs (177 atoms): 87 to 175 s each on 16 vCPUs (AMD EPYC, Intel Xeon)."]}